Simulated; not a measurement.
{"formula": "Zr(AsO4)F", "space_group": "C2/m", "property": "Seebeck coefficient against doping and temperature", "of": {"carriers": "holes"}, "method": {"name": "Boltzmann equation at a constant relaxation time, on HSE06's bands with spin–orbit coupling, as our own script fitted them to its levels and r²SCAN's", "program": "The DFT code and BoltzTraP2 26.3.1", "known_error": "In our only tests with gaps over 1 eV in r²SCAN, on three oxides and TiCoSb, whose gaps reach 2.2 eV, it fell short of all 14 measured coefficients, typically by a third."}, "notes": ["BoltzTraP2 interpolated the bands from 167 k-points that symmetry leaves distinct, and misses further points near the edges by about 3 meV.", "Each mass is that of one parabolic band with as many holes and the same conductivity or Seebeck coefficient.", "The values without an axis are for grains of all orientations side by side. In so low a symmetry the axes are the conductivity's principal ones, which are found anew at each doping and temperature.", "While one sign of carrier conducts, the coefficient depends on how the relaxation time changes with energy, and not on its length. The second set of values has scattering in proportion to the density of states, which in doped crystals missed measurements by more, nearly always falling short, and sometimes had the wrong sign.", "Doping only moves the Fermi level in the static crystal's bands, which is crude at 10²¹ per cm³. Phonon drag and polarons are left out, and whether the crystal can be so doped or so heated isn't calculated.", "The remaining notes are on the crystal's structure and ground state.", "The gap in r²SCAN is typically 20 to 30% too narrow, by our tests."], "caution": "Some of these results are doubtful; see the notes after them.", "values": {"net_doping_per_cm3": [1e+18, 1e+19, 1e+20, 1e+21], "seebeck_coefficient_microvolt_per_K": {"300 K": [785, 587, 388, 189], "600 K": [833, 635, 436, 238], "900 K": [869, 671, 472, 274]}, "seebeck_coefficient_with_scattering_by_density_of_states_microvolt_per_K": {"300 K": [778, 580, 382, 189], "600 K": [828, 630, 432, 232], "900 K": [861, 663, 465, 266]}, "seebeck_coefficient_by_axis_microvolt_per_K": {"best conducting": {"300 K": [788, 590, 392, 193], "600 K": [830, 632, 433, 233], "900 K": [854, 656, 457, 258]}, "second": {"300 K": [780, 582, 383, 181], "600 K": [831, 633, 434, 236], "900 K": [881, 683, 485, 289]}, "third": {"300 K": [773, 575, 377, 177], "600 K": [855, 657, 459, 265], "900 K": [921, 723, 525, 330]}}, "conductivity_over_relaxation_time_1e18_per_ohm_m_s": {"300 K": [0.0043, 0.043, 0.43, 4.0], "600 K": [0.0032, 0.032, 0.32, 3.0], "900 K": [0.0025, 0.025, 0.25, 2.4]}, "conductivity_over_relaxation_time_by_axis_1e18_per_ohm_m_s": {"best conducting": {"300 K": [0.0089, 0.089, 0.89, 8.4], "600 K": [0.0067, 0.067, 0.66, 6.4], "900 K": [0.0051, 0.051, 0.51, 4.9]}, "second": {"300 K": [0.0025, 0.025, 0.25, 2.3], "600 K": [0.0018, 0.018, 0.17, 1.6], "900 K": [0.0014, 0.014, 0.14, 1.4]}, "third": {"300 K": [0.0015, 0.015, 0.15, 1.4], "600 K": [0.0012, 0.012, 0.11, 1.1], "900 K": [0.0011, 0.011, 0.11, 1.1]}}, "fermi_level_below_the_valence_band_top_eV": {"300 K": [-0.19, -0.13, -0.07, 0.0], "600 K": [-0.42, -0.3, -0.18, -0.05], "900 K": [-0.66, -0.48, -0.3, -0.12]}, "conductivity_mass_in_electron_masses": {"300 K": [6.5, 6.5, 6.6, 7.0], "600 K": [8.8, 8.8, 8.9, 9.3], "900 K": [11, 11, 11, 12]}, "seebeck_mass_in_electron_masses": {"300 K": [9.6, 9.6, 9.5, 8.7], "600 K": [6.9, 7.0, 6.9, 6.6], "900 K": [6.1, 6.1, 6.1, 5.9]}, "highest_power_factor_over_relaxation_time_1e10_W_per_m_K2_s": {"300 K": 14, "600 K": 17, "900 K": 18}, "doping_at_that_power_factor_per_cm3": {"300 K": 1e+21, "600 K": 1e+21, "900 K": 1e+21}, "seebeck_coefficient_at_that_power_factor_microvolt_per_K": {"300 K": 189, "600 K": 238, "900 K": 274}, "gap_of_these_bands_eV": 6.49}, "structure": {"cell": {"a": 8.833, "b": 6.705, "c": 6.443, "beta": 107.53}, "sites": [["Zr", "4i", 0.2155, 0, 0.1188], ["As", "4i", 0.3501, 0, 0.7072], ["O", "4i", 0.231, 0, 0.4547], ["O", "4i", 0.4574, 0, 0.2646], ["O", "8j", 0.1956, 0.3145, 0.1406], ["F", "4i", 0.0247, 0, 0.8334]], "relaxed_in": "r²SCAN", "starting_structure": "a calculated one from the Alexandria database"}, "ground_state": {"method": "r²SCAN", "program": "dft", "energy_above_hull_meV_per_atom": 0, "magnetic_order": "none"}, "notes_on_the_results": {"notes": ["The holes are so heavy that they may hop rather than move in bands, which the calculation assumes.", "The bands are r²SCAN's, corrected by a fit to HSE06's own levels at 40 k-points. Near the edges the fit misses a point that is left out of it by about 6 meV, on average.", "The bands have a gap of 6.49 eV, against a gap of 5.19 eV in r²SCAN with spin–orbit coupling.", "Within 0.3 eV of their top, the valence bands have maxima at a point near k = (0.26, 0.51, −0.1) (2 valleys), at Γ (one valley, 0.13 eV lower), at a point near k = (0.22, 0, 0.25) (2 valleys, 0.13 eV lower), at a point near k = (0.11, 0, 0.1) (2 valleys, 0.19 eV lower) and further off at other points. Here k is in the reciprocal axes of the conventional cell. Valleys with a barrier of under 15 meV between them count as one.", "The highest power factor is sought among the dopings of 10¹⁷ to 10²¹ per cm³ that give the coefficient the carriers' own sign, and leave the Fermi level within 0.5 eV of the gap. At 300, 600 and 900 K it is still rising at one of those limits."]}, "run_times": {"this_property": ["r²SCAN+SOC single point with band energies, 5 runs (14 atoms, 48 k-points): from 9 s (bands at 10 k-points) to 23 s (bands at 70 k-points) on 16 vCPUs (AMD EPYC), summing to 86 s.", "Gaussian-process model of a hybrid's correction to the bands, 3 runs: 1 to 2 s each on 4 vCPUs (AMD EPYC), summing to 5 s.", "HSE06+SOC single point with band energies, 2 runs (14 atoms, 3×3×3 k-mesh, light settings): 59 s (bands at 12 k-points) and 75 s (bands at 18 k-points) on 16 vCPUs (AMD EPYC).", "BoltzTraP2, band interpolation and Boltzmann transport (14 atoms, 15 bands, 167 irreducible k-points): 8 s on 4 vCPUs (AMD EPYC).", "BoltzTraP2, band interpolation and search for valleys (14 atoms, 15 bands, 167 irreducible k-points): 3 s on 4 vCPUs (AMD EPYC).", "Together these used 60 vCPU-minutes."]}}